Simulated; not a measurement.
{"formula": "Ag2AlBO4", "space_group": "I-4", "property": "phonon spectrum", "method": {"name": "harmonic phonons by finite displacements in r²SCAN", "program": "The DFT code for the forces and phonopy 4.13 for the interpolation, with our own scripts for the force constants and sums", "known_error": "In our tests of r²SCAN on insulators without moments, the highest optical frequency at Γ, without any longitudinal shift, was typically 1.3% from the measured one (91 crystals) and the entropy at 298 K 1.2% (62), with nine in ten within about 6 and 4%, but one soft polar mode was 30% too low."}, "notes": ["The force constants are from frozen waves at 4 distinct wavevectors, on a superlattice that is at least 9 Å across.", "The LO–TO splitting is from Born charges and ε∞ found by perturbation theory with r²SCAN.", "The optical frequencies at Γ are without the shift of the longitudinal modes.", "On a superlattice under 10 Å across the displacements may be off by 5% or more, since it has few of the long waves on which they rest.", "The sums over the modes are given whether or not the crystal survives to each temperature, and leave out anharmonicity and thermal expansion.", "An instability between the calculated wavevectors could be missed, as could a weak one to a uniform strain.", "The Debye temperature is that of a Debye spectrum with the same mean frequency, and can lie far from the usual one, which rests on the sound waves.", "The dispersion's lines are in the reciprocal axes of the conventional cell, and run from Γ up to the wave that doubles the primitive cell. A point with * is interpolated, which is least sure for the lowest branches, and can make a real mode imaginary. At ζ = 0 the longitudinal modes have their shift for that direction. On a superlattice under 10 Å across, a low mode with * can be off by half or more, as one was in our test of HfVGe.", "Wavevectors q are in the reciprocal axes of the conventional cell.", "The remaining notes are on the crystal's structure and ground state.", "r²SCAN puts Cu's and Ag's filled d levels too high, so such a compound's gap is typically 0.8 to 1.5 eV too narrow, and can close."], "structure": {"cell": {"a": 4.837, "c": 7.427}, "sites": [["Ag", "2a", 0, 0, 0], ["Ag", "2c", 0, 0.5, 0.25], ["Al", "2b", 0, 0, 0.5], ["B", "2d", 0, 0.5, 0.75], ["O", "8g", 0.1141, 0.2762, 0.6354]], "relaxed_in": "r²SCAN", "starting_structure": "a calculated one from the Alexandria database"}, "values": {"has_imaginary_modes": false, "highest_frequency_cm-1": 997, "optical_frequencies_at_gamma_cm-1": [79, 79, 83, 111, 161, 161, 238, 238, 407, 429, 433, 486, 486, 512, 740, 762, 762, 872, 876, 876, 919], "highest_longitudinal_frequency_at_gamma_cm-1": 997, "frequencies_at_zone_boundary_cm-1": {"q = (1/2, 0, 1/2)": [54, 62, 74, 85, 86, 103, 133, 155, 239, 273, 308, 369, 391, 439, 464, 481, 525, 725, 753, 774, 878, 883, 940, 978], "q = (0, 0, 1)": [58, 58, 76, 79, 95, 95, 165, 165, 303, 303, 320, 321, 401, 435, 435, 488, 530, 684, 775, 775, 885, 885, 952, 982], "q = (1/2, 1/2, 0)": [60, 62, 77, 80, 84, 93, 193, 201, 232, 280, 284, 373, 397, 399, 441, 490, 556, 713, 746, 773, 881, 892, 951, 962]}, "dispersion_cm-1": {"(ζ, 0, 0)": {"ζ = 0": [0, 0, 0, 79, 80, 83, 111, 161, 193, 238, 240, 407, 429, 433, 486, 512, 532, 740, 762, 766, 872, 876, 919, 997], "ζ = 1/4*": [36, 46, 74, 76, 88, 92, 141, 158, 205, 236, 246, 389, 422, 428, 482, 509, 531, 738, 750, 770, 876, 877, 931, 987], "ζ = 1/2*": [58, 67, 70, 83, 100, 105, 136, 201, 229, 265, 283, 334, 421, 429, 474, 496, 524, 702, 759, 779, 880, 895, 946, 964], "ζ = 3/4*": [64, 71, 75, 76, 96, 99, 149, 200, 277, 290, 307, 313, 415, 436, 449, 500, 512, 682, 770, 781, 884, 900, 949, 965], "ζ = 1": [58, 58, 76, 79, 95, 95, 165, 165, 303, 303, 320, 321, 401, 435, 435, 488, 530, 684, 775, 775, 885, 885, 952, 982]}, "(ζ, ζ, 0)": {"ζ = 0": [0, 0, 0, 79, 80, 83, 111, 161, 193, 238, 240, 407, 429, 433, 486, 512, 532, 740, 762, 766, 872, 876, 919, 997], "ζ = 1/8*": [35, 38, 65, 75, 78, 88, 130, 171, 190, 234, 243, 400, 423, 430, 481, 510, 540, 740, 753, 767, 873, 877, 926, 992], "ζ = 1/4*": [58, 64, 68, 72, 96, 100, 164, 184, 202, 230, 262, 380, 408, 423, 466, 508, 549, 734, 743, 769, 876, 881, 938, 979], "ζ = 3/8*": [60, 65, 75, 82, 89, 95, 188, 192, 227, 250, 291, 365, 393, 415, 449, 499, 555, 719, 745, 772, 879, 888, 947, 967], "ζ = 1/2": [60, 62, 77, 80, 84, 93, 193, 201, 232, 280, 284, 373, 397, 399, 441, 490, 556, 713, 746, 773, 881, 892, 951, 962]}, "(0, 0, ζ)": {"ζ = 0": [0, 0, 0, 79, 79, 83, 142, 161, 161, 238, 238, 407, 433, 476, 486, 486, 519, 741, 762, 762, 876, 876, 919, 985], "ζ = 1/4*": [31, 31, 56, 80, 80, 83, 158, 167, 167, 242, 242, 403, 424, 480, 480, 483, 520, 731, 764, 764, 877, 877, 926, 984], "ζ = 1/2*": [51, 51, 77, 81, 82, 82, 172, 172, 210, 260, 260, 386, 411, 465, 465, 489, 523, 710, 769, 769, 880, 880, 938, 983], "ζ = 3/4*": [57, 57, 78, 80, 90, 90, 169, 169, 270, 288, 288, 359, 404, 445, 445, 489, 528, 691, 773, 773, 883, 883, 948, 982], "ζ = 1": [58, 58, 76, 79, 95, 95, 165, 165, 303, 303, 320, 321, 401, 435, 435, 488, 530, 684, 775, 775, 885, 885, 952, 982]}}, "density_of_states": {"bin_width_cm-1": 50, "percent_of_modes": [1, 23, 2, 6, 6, 6, 3, 4, 7, 7, 5, 0, 0, 1, 4, 7, 0, 8, 4, 4]}, "mean_frequency_cm-1": 425, "mean_frequency_by_element_cm-1": {"Ag": 87, "Al": 467, "B": 777, "O": 495}, "debye_temperature_of_the_mean_frequency_K": 815, "widest_gap_cm-1": 124, "branch_groups": [{"branches": 17, "range_cm-1": [0, 556], "kinetic_energy_percent": {"O": 49, "Ag": 35, "Al": 13}}, {"branches": 3, "range_cm-1": [680, 783], "kinetic_energy_percent": {"O": 57, "B": 23, "Al": 20}}, {"branches": 2, "range_cm-1": [872, 905], "kinetic_energy_percent": {"B": 64, "O": 35}}, {"branches": 2, "range_cm-1": [919, 997], "kinetic_energy_percent": {"O": 65, "B": 29}}], "zero_point_energy_meV_per_atom": 79.0, "vibrational_free_energy_meV_per_atom": {"50 K": 79, "100 K": 76, "200 K": 64, "298 K": 46, "600 K": -43, "1000 K": -215}, "vibrational_entropy_J_per_K_mol_atoms": {"50 K": 2.7, "100 K": 7.2, "200 K": 14.8, "298 K": 21.0, "600 K": 35.0, "1000 K": 46.8}, "isochoric_heat_capacity_J_per_K_mol_atoms": {"50 K": 4.7, "100 K": 8.5, "200 K": 13.8, "298 K": 17.3, "600 K": 22.2, "1000 K": 23.8}, "isochoric_specific_heat_at_298_K_J_per_g_K": 0.436, "mean_on_site_force_constant_N_per_m": {"Ag": 61, "Al": 423, "B": 418, "O": 297}, "rms_displacement_along_one_axis_at_298_K_Å": {"Ag": 0.111, "Al": 0.071, "B": 0.076, "O": 0.089}, "rms_displacement_along_one_axis_at_0_K_Å": {"Ag": 0.045, "Al": 0.043, "B": 0.052, "O": 0.056}, "rms_displacement_by_axis_at_298_K_Å": {"Ag": {"c": 0.125, "perpendicular to c": 0.104}, "Al": {"c": 0.073, "perpendicular to c": 0.07}, "B": {"c": 0.078, "perpendicular to c": 0.074}, "O": {"c": 0.095, "perpendicular to c": 0.086}}}, "ground_state": {"method": "r²SCAN", "program": "dft", "energy_above_hull_meV_per_atom": 71, "magnetic_order": "none"}, "notes_on_the_results": {"notes": ["The zone's boundary is listed only where a wave doubles the cell. The softest mode there has 72% of its kinetic energy on Ag and 21% on O. O moves furthest."]}, "run_times": {"this_property": ["r²SCAN single point (8 atoms, 8×8×8 k-mesh): 18 s on 4 vCPUs (AMD EPYC).", "r²SCAN single point, 58 runs: from 8 s (8 atoms, 8×8×8 k-mesh) to 27 s (16 atoms, 256 k-points) on 16 vCPUs, summing to 16 min.", "r²SCAN DFPT permittivity and Born charges with their ground state (8 atoms, 6×6×6 k-mesh, further k-points of its own for the field's response): 22 s on 16 vCPUs (Intel Xeon).", "phonopy, phonon spectrum and thermal properties from given force constants (8 atoms): 6 s on 4 vCPUs (AMD EPYC).", "phonopy, phonon density of states from given force constants (8 atoms): 4 s on 4 vCPUs (AMD EPYC).", "phonopy, phonon dispersion from given force constants (8 atoms): 2 s on 4 vCPUs (AMD EPYC).", "Together these used 4.4 vCPU-hours."]}}